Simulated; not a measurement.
{"formula": "AuCrSnS3", "space_group": "Cmcm", "property": "dielectric response", "method": {"name": "r²SCAN finite displacements for the vibrations and the Born charges, by forces and Berry phases, and PBEsol+U (U = 2.8 eV on Cr) perturbation theory for the electronic permittivity, at 0 K, in its magnetic order", "program": "dft", "known_error": "In our tests on magnetic insulators, nearly all with a U, PBEsol's electronic permittivity on its own structures was typically 17% above the measured one (17 crystals, whose mean errors ran from 5 to 40%), and in CrN, where it stood in as it does here, both permittivities were about 35% above those of one measured film."}, "notes": ["The indices and the reflectance, at normal incidence, hold well below the gap and above the vibrations, and the polarisability is by Clausius and Mossotti's relation. A single permittivity is a mean over directions, and the single index and the reflectance follow from the mean electronic permittivity. The principal indices are listed lowest first, and the birefringence is their spread.", "Tensors have x along a and y in the plane of a and b, and a Born tensor is that of the atom at its site's listed position, with a row for each direction of the field. An element's sites are numbered in the structure's order.", "The listed frequencies are harmonic, at Γ and transverse, with each degenerate set given once. Stability away from Γ wasn't calculated.", "The values leave out spin–orbit coupling.", "The remaining notes are on the crystal's structure and ground state.", "r²SCAN can choose the wrong magnetic order, or give one to a crystal that really has none."], "caution": "Some of these results are doubtful; see the notes after them.", "structure": {"cell": {"a": 3.634, "b": 14.155, "c": 9.679}, "sites": [["Au", "4c", 0, 0.3336, 0.25], ["Cr", "4a", 0, 0, 0], ["Sn", "4c", 0, 0.6766, 0.25], ["S", "4c", 0, 0.043, 0.25], ["S", "8f", 0, 0.3865, 0.02]], "relaxed_in": "r²SCAN", "starting_structure": "a calculated one from the Open Quantum Materials Database"}, "values": {"static_permittivity": 26.2, "electronic_permittivity": 17.8, "ionic_permittivity": 8.34, "refractive_index": 4.22, "principal_refractive_indices": [4.18, 4.189, 4.293], "birefringence": 0.113, "reflectance_below_the_gap": 0.381, "electronic_polarisability_Å3_per_formula_unit": 25.2, "static_permittivity_tensor": [[23.6, 0, 0], [0, 23.6, 0], [0, 0, 31.3]], "electronic_permittivity_tensor": [[17.5, 0, 0], [0, 17.5, 0], [0, 0, 18.4]], "born_charges_e": [{"site": "Au", "mean": 1.19, "tensor": [[0.93, 0, 0], [0, 1.17, 0], [0, 0, 1.47]]}, {"site": "Cr", "mean": 2.81, "tensor": [[3.5, 0, 0], [0, 2.69, 1.92], [0, 0.58, 2.25]]}, {"site": "Sn", "mean": 3.29, "tensor": [[2.63, 0, 0], [0, 3.16, 0], [0, 0, 4.09]]}, {"site": "S1", "mean": -2.81, "tensor": [[-2.5, 0, 0], [0, -2.56, 0], [0, 0, -3.38]]}, {"site": "S2", "mean": -2.24, "tensor": [[-2.28, 0, 0], [0, -2.23, -0.4], [0, -0.22, -2.22]]}], "infrared_active_frequencies_cm-1": [60, 61, 77, 94, 120, 151, 151, 208, 219, 256, 279, 287, 302, 306, 362, 365], "permittivity_that_each_adds": [2.04, 0.18, 0.26, 0.37, 0.82, 0.0, 0.7, 0.05, 0.53, 1.28, 0.37, 0.95, 0.01, 0.63, 0.14, 0.01], "other_optical_frequencies_cm-1": [44, 45, 58, 74, 90, 106, 117, 211, 225, 231, 246, 247, 273, 284, 289, 347, 359], "highest_polar_longitudinal_frequency_cm-1": 367}, "ground_state": {"method": "r²SCAN", "program": "dft", "energy_above_hull_meV_per_atom": 78, "magnetic_order": "antiferromagnetic"}, "notes_on_the_results": {"notes": ["Perturbation theory here doesn't take r²SCAN with spin, so the electronic permittivity is PBEsol+U's, on the same structure. HSE06 gave no electronic permittivity. The response to a field didn't converge with the k-points of our usual mesh, and no finer one was run. So PBEsol stood in for HSE06, with a U of 2.8 eV on Cr. In our tests PBEsol+U's value was 8 to 34% above HSE06's in seven magnets, and 81% in one with a narrow gap, so it doesn't compare well with another crystal's in HSE06.", "Of the 8.34 that the ions add to the mean permittivity, 2.04 comes from the vibration at 60 cm⁻¹ (kinetic energy 45% Sn, 20% S, 19% Cr and 17% Au), 1.28 from that at 256 cm⁻¹ (62% S and 37% Cr) and 0.95 from that at 287 cm⁻¹ (51% Cr and 49% S). The polar vibrations' mean frequency, weighted by what each adds and taken over inverse squares, is 99 cm⁻¹.", "The lowest optical vibration's kinetic energy is 86% Au and 12% Sn, and the highest one's 90% S.", "With so narrow a gap the electronic permittivity can be far off.", "Whether it has a gap depends on its magnetic state, since it is a metal in at least one other that was tried.", "The structure's symmetry forbids piezoelectricity.", "For comparison, the crystal was relaxed again and calculated wholly in PBEsol, with a U of 2.8 eV on Cr. Its volume there is 2.2% smaller. Its gap on the k-mesh is then 0.42 eV. That gives a mean electronic permittivity of 18.63 and a static one of 26.0, with the lowest vibration at 45 cm⁻¹. That relaxation, and any run in PBEsol with phonons or Berry phases, count in this record's times, but not in its values.", "A separate calculation in HSE06, on the structure that is given, and free to go on to a finer k-mesh, gave a mean electronic permittivity of 12.11. HSE06 was usually the nearer to measurement in our tests on magnets, so this record's electronic permittivity and indices may be too high by more than its known error says. But with so narrow a gap HSE06's can be far off too.", "The remaining notes are on the crystal's structure and ground state.", "Without a U, the gap in r²SCAN of a compound with moments on an open d shell can be several times too narrow."]}, "run_times": {"this_property": ["r²SCAN finite-difference Γ-point phonons with their ground state (24 atoms, 60 k-points, spin-polarised): 19 min on 16 vCPUs (Intel Xeon).", "r²SCAN single point with Berry-phase polarisation, 16 runs (24 atoms, 120 k-points, spin-polarised): 32 s to 2.4 min each on 16 vCPUs, summing to 18 min.", "HSE06 single point (24 atoms, 20 k-points, spin-polarised): 97 s on 16 vCPUs (Intel Xeon).", "HSE06 DFPT permittivity and Born charges with their ground state (24 atoms, 20 k-points, spin-polarised): 81 min on 32 vCPUs (Intel Xeon).", "PBEsol+U single point, 18 runs (24 atoms, spin-polarised): from 13 s (12 k-points, light settings) to 58 s (20 k-points) on 4 vCPUs (Intel Xeon), summing to 9.7 min.", "PBEsol+U single point, 3 runs (24 atoms, spin-polarised): from 11 s (84 k-points) to 28 s (96 k-points) on 16 vCPUs, summing to 55 s.", "PBEsol+U search for the lowest filling of the orbitals, 3 runs (24 atoms, 6 k-points, spin-polarised, light settings): 18 to 29 s each on 4 vCPUs (Intel Xeon), summing to 70 s.", "PBEsol+U single point with band energies, 6 runs (24 atoms, 84 k-points, spin-polarised): from 32 s (bands at 17 k-points) to 59 s (bands at 76 k-points) on 16 vCPUs (Intel Xeon), summing to 4.6 min.", "PBEsol+U DFPT permittivity and Born charges with their ground state (24 atoms, 84 k-points, further k-points of its own for the field's response, spin-polarised): 3.5 min on 16 vCPUs (AMD EPYC).", "PBEsol+U relaxation (24 atoms, 32 k-points, spin-polarised, 6 steps): 15 s on 16 vCPUs (AMD EPYC).", "PBEsol+U DFPT Γ-point phonons, permittivity and Born charges with their ground state (24 atoms, 84 k-points, further k-points of its own for the field's response, spin-polarised): 10 min on 16 vCPUs (Intel Xeon).", "Together these used 59 vCPU-hours."]}}